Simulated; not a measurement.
{"formula": "Gd3AsSe2", "space_group": "Immm", "property": "band gap", "method": {"name": "HSE06, without phonons or spin–orbit coupling", "program": "dft", "known_error": "In our tests HSE06 left no gap in two magnets that are measured to have one of about 1 eV or more."}, "notes": ["The calculation keeps the crystal's symmetry, so it could miss a gap that needs orbitals or charges to order, or atoms to pair.", "The remaining notes are on the crystal's structure and ground state.", "r²SCAN can choose the wrong magnetic order in a metal."], "caution": "The crystal's structure or ground state is in some doubt; see the notes after the results.", "values": {"band_gap_eV": 0.0}, "structure": {"cell": {"a": 4.141, "b": 5.836, "c": 12.402}, "sites": [["Gd", "2a", 0, 0, 0], ["Gd", "4i", 0, 0, 0.3399], ["As", "2d", 0.5, 0, 0.5], ["Se", "4j", 0.5, 0, 0.1681]], "relaxed_in": "r²SCAN", "starting_structure": "a guess, made by putting other elements into another crystal's structure, and relaxing or resizing it with learned potentials"}, "ground_state": {"method": "r²SCAN", "program": "dft", "energy_above_hull_meV_per_atom": 0, "band_gap_eV": 0.0, "magnetic_order": "antiferromagnetic"}, "notes_on_the_results": {"notes": ["The remaining notes are on the crystal's structure and ground state.", "In its magnetic order, a distortion strains the crystal by up to 0.2%, which is averaged out in the structure that is given."]}, "run_times": {"this_property": ["HSE06 single point with band energies (12 atoms, 4×4×4 k-mesh, bands at 5 k-points, spin-polarised): 2.0 min on 16 vCPUs (Intel Xeon).", "HSE06 single point with band energies (12 atoms, 4×4×4 k-mesh, bands at 5 k-points, spin-polarised): 92 s on 32 vCPUs (Intel Xeon).", "PBEsol+U single point, 2 runs (12 atoms, 8 k-points, spin-polarised): 9 to 10 s each on 4 vCPUs (Intel Xeon).", "PBEsol+U search for the lowest filling of the orbitals (12 atoms, 8 k-points, spin-polarised, light settings): 79 s on 4 vCPUs (Intel Xeon).", "Together these used 87 vCPU-minutes."]}}